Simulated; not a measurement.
{"series": "Ions by the loss of NH2 from Sc(NH2)X2, in the gas", "what_changes": "the ligand X", "about": "These values are gathered from the members' own records, and the series may have further members that aren't given here. A pair of members is compared in the methods that have both. The methods disagree on it if two put it in opposite orders, each by more than any stated margin, and it's otherwise too close to tell if one is within that margin. Signs are counted likewise. A percentage is null where the mean size is within the margin. Agreement between methods doesn't show that they're right.", "quantities": [{"quantity": "the threshold at 0 K of dissociative attachment, with the electron on what is lost, in eV", "methods_and_checks": ["A threshold is the least energy that an electron has to bring for the parts at rest, with no barrier or resonance calculated, and a negative one means that the step gives out energy. Single points in PySCF, in a triple-zeta basis with diffuse functions (quadruple zeta for CCSD(T)), on ωB97X-D3(BJ) structures, with a shared spin–orbit shift and, unless the value is vertical, zero-point energy. A member may never have been made. Each ion has the lowest form that any start reached. Other isomers weren't searched for, and may lie lower. Thresholds of attachment aren't checked against measurements."], "members": [{"member": "e⁻ + ScH2(NH2) → ScH2 + NH2⁻ (X = H)", "ωB97M-V": 3.68, "PBE0-D3(BJ)": 3.72, "r²SCAN-D4": 3.72, "B2GP-PLYP-D3(BJ)": 3.77, "CCSD(T)": 3.85}, {"member": "e⁻ + ScEt2(NH2) → ScEt2 + NH2⁻ (X = Et)", "note": "ScEt2(NH2) has 2 further Sc–C contacts at a bonding distance (2.56 Å) and 2 further Sc–H contacts at a bonding distance (2.25 Å).", "ωB97M-V": 3.79, "PBE0-D3(BJ)": 3.76, "r²SCAN-D4": 3.81, "B2GP-PLYP-D3(BJ)": 3.83, "CCSD(T)": 3.87}, {"member": "e⁻ + ScBr2(NH2) → ScBr2 + NH2⁻ (X = Br)", "ωB97M-V": 3.59, "PBE0-D3(BJ)": 3.76, "r²SCAN-D4": 3.75, "B2GP-PLYP-D3(BJ)": 3.82, "CCSD(T)": 3.91}, {"member": "e⁻ + Sc(NH2)(NEtMe)2 → Sc(NEtMe)2 + NH2⁻ (X = NEtMe, ethylmethylamido)", "ωB97M-V": 3.71, "PBE0-D3(BJ)": 3.63, "r²SCAN-D4": 3.6, "B2GP-PLYP-D3(BJ)": 3.68}, {"member": "e⁻ + Sc(NH2)(OEt)2 → Sc(OEt)2 + NH2⁻ (X = OEt, ethoxo)", "ωB97M-V": 3.59, "PBE0-D3(BJ)": 3.55, "r²SCAN-D4": 3.53, "B2GP-PLYP-D3(BJ)": 3.58, "CCSD(T)": 3.57}, {"member": "e⁻ + Sc(NH2)(OiPr)2 → Sc(OiPr)2 + NH2⁻ (X = OiPr, isopropoxo)", "ωB97M-V": 3.58, "PBE0-D3(BJ)": 3.55, "r²SCAN-D4": 3.51, "B2GP-PLYP-D3(BJ)": 3.58}], "agreement": {"margin": 0.05, "all methods": {"on_each_member's_sign": {"agree": 6, "disagree": 0}, "on_each_pair's_order": {"agree": 7, "disagree": 2, "too_close_to_tell": 6}}, "PBE0-D3(BJ) against ωB97M-V": {"on_each_member's_sign": {"agree": 6, "disagree": 0}, "on_each_pair's_order": {"agree": 7, "disagree": 1, "too_close_to_tell": 7}, "mean_difference": 0.005, "mean_absolute_difference_as_percent_of_the_mean_size": 1.8, "mean_absolute_difference_in_changes_between_members_as_percent_of_their_mean_size": 99.3}, "r²SCAN-D4 against ωB97M-V": {"on_each_member's_sign": {"agree": 6, "disagree": 0}, "on_each_pair's_order": {"agree": 9, "disagree": 1, "too_close_to_tell": 5}, "mean_difference": -0.00333, "mean_absolute_difference_as_percent_of_the_mean_size": 2.1, "mean_absolute_difference_in_changes_between_members_as_percent_of_their_mean_size": 117.3}, "B2GP-PLYP-D3(BJ) against ωB97M-V": {"on_each_member's_sign": {"agree": 6, "disagree": 0}, "on_each_pair's_order": {"agree": 8, "disagree": 1, "too_close_to_tell": 6}, "mean_difference": 0.0533, "mean_absolute_difference_as_percent_of_the_mean_size": 1.8, "mean_absolute_difference_in_changes_between_members_as_percent_of_their_mean_size": 109.3}, "CCSD(T) against ωB97M-V": {"on_each_member's_sign": {"agree": 4, "disagree": 0}, "on_each_pair's_order": {"agree": 2, "disagree": 1, "too_close_to_tell": 3}, "mean_difference": 0.138, "mean_absolute_difference_as_percent_of_the_mean_size": 4.0, "mean_absolute_difference_in_changes_between_members_as_percent_of_their_mean_size": 160.9}}}, {"quantity": "the threshold at 0 K of dissociative ionisation, in eV", "methods_and_checks": ["A threshold is the least energy that an electron has to bring for the parts at rest, with no barrier or resonance calculated, and a negative one means that the step gives out energy. Single points in PySCF, in a triple-zeta basis with diffuse functions (quadruple zeta for CCSD(T)), on ωB97X-D3(BJ) structures, with a shared spin–orbit shift and, unless the value is vertical, zero-point energy. A member may never have been made. Each ion has the lowest form that any start reached. Other isomers weren't searched for, and may lie lower. The check that follows covers only the members that are marked as within it. On 16 measured thresholds of dissociative ionisation (of halomethanes, three hydrides and three carbonyls), ωB97M-V is off by a mean of 0.25 eV (2.1%), which passes the limit of 3% that was set beforehand, as do its trends."], "members": [{"member": "e⁻ + ScH2(NH2) → ScH2⁺ + NH2 + 2 e⁻ (X = H)", "note": "The methods disagree on the spin of ScH2⁺: the triplet is lower in PBE0-D3(BJ), by up to 0.02 eV. The relaxed ScH2⁺ is taken as the singlet in every method.", "ωB97M-V": 11.04, "PBE0-D3(BJ)": 11.0, "r²SCAN-D4": 10.98, "B2GP-PLYP-D3(BJ)": 11.16, "CCSD(T)": 11.27}, {"member": "e⁻ + ScEt2(NH2) → ScEt2⁺ (rearranged) + NH2 + 2 e⁻ (X = Et)", "note": "ScEt2(NH2) has 2 further Sc–C contacts at a bonding distance (2.56 Å) and 2 further Sc–H contacts at a bonding distance (2.25 Å). ScEt2⁺ has 2 new Sc–C contacts at a bonding distance (2.35 Å). So this value isn't comparable with an intact ion's.", "ωB97M-V": 9.71, "PBE0-D3(BJ)": 9.57, "r²SCAN-D4": 9.49, "B2GP-PLYP-D3(BJ)": 9.75, "CCSD(T)": 9.85}, {"member": "e⁻ + Sc(NH2)(NEtMe)2 → Sc(NEtMe)2⁺ (rearranged) + NH2 + 2 e⁻ (X = NEtMe, ethylmethylamido)", "note": "Sc(NEtMe)2⁺ has 2 new Sc–C contacts at a bonding distance (2.62 Å). So this value isn't comparable with an intact ion's.", "ωB97M-V": 9.18, "PBE0-D3(BJ)": 9.0, "r²SCAN-D4": 8.92, "B2GP-PLYP-D3(BJ)": 9.12}, {"member": "e⁻ + Sc(NH2)(OEt)2 → Sc(OEt)2⁺ + NH2 + 2 e⁻ (X = OEt, ethoxo)", "ωB97M-V": 9.84, "PBE0-D3(BJ)": 9.7, "r²SCAN-D4": 9.57, "B2GP-PLYP-D3(BJ)": 9.83, "CCSD(T)": 9.94}, {"member": "e⁻ + Sc(NH2)(OiPr)2 → Sc(OiPr)2⁺ + NH2 + 2 e⁻ (X = OiPr, isopropoxo)", "ωB97M-V": 9.77, "PBE0-D3(BJ)": 9.61, "r²SCAN-D4": 9.48, "B2GP-PLYP-D3(BJ)": 9.75}], "agreement": {"margin": 0.05, "all methods": {"on_each_member's_sign": {"agree": 5, "disagree": 0}, "on_each_pair's_order": {"agree": 9, "disagree": 0, "too_close_to_tell": 1}}, "PBE0-D3(BJ) against ωB97M-V": {"on_each_member's_sign": {"agree": 5, "disagree": 0}, "on_each_pair's_order": {"agree": 9, "disagree": 0, "too_close_to_tell": 1}, "mean_difference": -0.132, "mean_absolute_difference_as_percent_of_the_mean_size": 1.3, "mean_absolute_difference_in_changes_between_members_as_percent_of_their_mean_size": 7.8}, "r²SCAN-D4 against ωB97M-V": {"on_each_member's_sign": {"agree": 5, "disagree": 0}, "on_each_pair's_order": {"agree": 9, "disagree": 0, "too_close_to_tell": 1}, "mean_difference": -0.22, "mean_absolute_difference_as_percent_of_the_mean_size": 2.2, "mean_absolute_difference_in_changes_between_members_as_percent_of_their_mean_size": 13.2}, "B2GP-PLYP-D3(BJ) against ωB97M-V": {"on_each_member's_sign": {"agree": 5, "disagree": 0}, "on_each_pair's_order": {"agree": 9, "disagree": 0, "too_close_to_tell": 1}, "mean_difference": 0.014, "mean_absolute_difference_as_percent_of_the_mean_size": 0.5, "mean_absolute_difference_in_changes_between_members_as_percent_of_their_mean_size": 10.9}, "CCSD(T) against ωB97M-V": {"on_each_member's_sign": {"agree": 3, "disagree": 0}, "on_each_pair's_order": {"agree": 3, "disagree": 0}, "mean_difference": 0.157, "mean_absolute_difference_as_percent_of_the_mean_size": 1.5, "mean_absolute_difference_in_changes_between_members_as_percent_of_their_mean_size": 9.8}}}, {"quantity": "the threshold at 0 K of dissociative attachment, with the electron on what remains, in eV", "methods_and_checks": ["A threshold is the least energy that an electron has to bring for the parts at rest, with no barrier or resonance calculated, and a negative one means that the step gives out energy. Single points in PySCF, in a triple-zeta basis with diffuse functions (quadruple zeta for CCSD(T)), on ωB97X-D3(BJ) structures, with a shared spin–orbit shift and, unless the value is vertical, zero-point energy. A member may never have been made. Each ion has the lowest form that any start reached. Other isomers weren't searched for, and may lie lower. Thresholds of attachment aren't checked against measurements."], "members": [{"member": "e⁻ + ScH2(NH2) → ScH2⁻ + NH2 (X = H)", "note": "In ωB97M-V, ScH2⁻ is a mixture of spins (⟨S²⟩ is 0.46, against 0.00 for a pure singlet), and no energy is corrected for that.", "ωB97M-V": 3.7, "PBE0-D3(BJ)": 3.49, "r²SCAN-D4": 3.42, "B2GP-PLYP-D3(BJ)": 3.78, "CCSD(T)": 3.73}, {"member": "e⁻ + ScEt2(NH2) → ScEt2⁻ + NH2 (X = Et)", "note": "ScEt2(NH2) has 2 further Sc–C contacts at a bonding distance (2.56 Å) and 2 further Sc–H contacts at a bonding distance (2.25 Å). In the reference determinant of CCSD(T), ScEt2⁻ is a mixture of spins (⟨S²⟩ is 0.40, against 0.00 for a pure singlet), which makes CCSD(T) less sure.", "ωB97M-V": 3.71, "PBE0-D3(BJ)": 3.64, "r²SCAN-D4": 3.61, "B2GP-PLYP-D3(BJ)": 3.7, "CCSD(T)": 3.63}, {"member": "e⁻ + Sc(NH2)(NEtMe)2 → Sc(NEtMe)2⁻ + NH2 (X = NEtMe, ethylmethylamido)", "ωB97M-V": 3.78, "PBE0-D3(BJ)": 3.71, "r²SCAN-D4": 3.62, "B2GP-PLYP-D3(BJ)": 3.79}, {"member": "e⁻ + Sc(NH2)(OEt)2 → Sc(OEt)2⁻ + NH2 (X = OEt, ethoxo)", "ωB97M-V": 3.59, "PBE0-D3(BJ)": 3.53, "r²SCAN-D4": 3.56, "B2GP-PLYP-D3(BJ)": 3.6, "CCSD(T)": 3.46}, {"member": "e⁻ + Sc(NH2)(OiPr)2 → Sc(OiPr)2⁻ + NH2 (X = OiPr, isopropoxo)", "ωB97M-V": 3.56, "PBE0-D3(BJ)": 3.51, "r²SCAN-D4": 3.54, "B2GP-PLYP-D3(BJ)": 3.58}], "agreement": {"margin": 0.05, "all methods": {"on_each_member's_sign": {"agree": 5, "disagree": 0}, "on_each_pair's_order": {"agree": 3, "disagree": 3, "too_close_to_tell": 4}}, "PBE0-D3(BJ) against ωB97M-V": {"on_each_member's_sign": {"agree": 5, "disagree": 0}, "on_each_pair's_order": {"agree": 6, "disagree": 0, "too_close_to_tell": 4}, "mean_difference": -0.092, "mean_absolute_difference_as_percent_of_the_mean_size": 2.5, "mean_absolute_difference_in_changes_between_members_as_percent_of_their_mean_size": 58.9}, "r²SCAN-D4 against ωB97M-V": {"on_each_member's_sign": {"agree": 5, "disagree": 0}, "on_each_pair's_order": {"agree": 4, "disagree": 2, "too_close_to_tell": 4}, "mean_difference": -0.118, "mean_absolute_difference_as_percent_of_the_mean_size": 3.2, "mean_absolute_difference_in_changes_between_members_as_percent_of_their_mean_size": 116.1}, "B2GP-PLYP-D3(BJ) against ωB97M-V": {"on_each_member's_sign": {"agree": 5, "disagree": 0}, "on_each_pair's_order": {"agree": 7, "disagree": 0, "too_close_to_tell": 3}, "mean_difference": 0.022, "mean_absolute_difference_as_percent_of_the_mean_size": 0.7, "mean_absolute_difference_in_changes_between_members_as_percent_of_their_mean_size": 33.9}, "CCSD(T) against ωB97M-V": {"on_each_member's_sign": {"agree": 3, "disagree": 0}, "on_each_pair's_order": {"agree": 2, "disagree": 0, "too_close_to_tell": 1}, "mean_difference": -0.06, "mean_absolute_difference_as_percent_of_the_mean_size": 2.2, "mean_absolute_difference_in_changes_between_members_as_percent_of_their_mean_size": 133.3}}}]}